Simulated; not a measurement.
{"formula": "BaCa(CO3)2", "space_group": "C2/c", "property": "refractive index and optical absorption", "method": {"name": "r²SCAN by independent particles, moved to HSE06's gap, without excitons, local fields, phonons or spin–orbit coupling", "program": "dft", "known_error": "In our tests on 54 crystals with direct gaps over 1.2 eV, it missed the refractive index measured below the gap by 3% on average, while Abbe numbers were about a quarter too high, and absorption near the edge was often only half the measured."}, "notes": ["Local fields, which are strong in a molecule or a molecular ion, would lower the index most along its bonds, and can halve the birefringence, though they hardly changed a carbonate's.", "The onsets share the error of HSE06's gap. In our tests on 19 crystals other than halides to which it gave over 6 eV, HSE06 missed the measured gap, mostly an edge of absorption, by 0.65 eV on average, and was usually too narrow.", "Coordinates of k are in the reciprocal axes of the conventional cell.", "The remaining notes are on the crystal's structure and ground state.", "The gap in r²SCAN is typically 20 to 30% too narrow, by our tests."], "caution": "The crystal's structure or ground state is in some doubt; see the notes after the results.", "values": {"refractive_index_at_long_wavelengths": 1.65, "electronic_permittivity": 2.71, "refractive_index_at_589_nm": 1.66, "refractive_index_at_589_nm_by_polarisation": {"at 29° from c": 1.55, "along b": 1.7, "at 50° from a": 1.72}, "birefringence_at_long_wavelengths": 0.157, "birefringence_at_589_nm": 0.164, "abbe_number": 66, "onset_of_direct_absorption_at_1_per_μm_eV": 7.34, "onset_above_band_gap_eV": 0.59, "onset_of_direct_absorption_at_10_per_μm_eV": 8.16, "direct_absorption_at_589_nm_per_μm": 0, "efficiency_of_an_ideal_solar_cell_0.5_μm_thick_by_direct_absorption_percent": 0.0}, "measured": ["Measured on CaBa(CO3)2 (alstonite): refractive index 1.526 (single crystal, at 589 nm, least principal value, natural crystal, Alston).", "Measured on BaCa(CO3)2 (paralstonite, P321): refractive index 1.672 (at 589 nm, in the basal plane).", "Measured on CaBa(CO3)2 (alstonite): refractive index 1.676 (single crystal, at 589 nm, greatest principal value, natural, about 10% Sr on Ba site).", "Measured on CaBa(CO3)2 (phase not stated): refractive index 1.673 (single crystal, at 589 nm, in the basal plane)."], "structure": {"cell": {"a": 8.407, "b": 10.066, "c": 6.781, "beta": 110.21}, "sites": [["Ba", "4e", 0, 0.145, 0.25], ["Ca", "4e", 0, 0.5958, 0.25], ["C", "8f", 0.2425, 0.3803, 0.2677], ["O", "8f", 0.0987, 0.3829, 0.116], ["O", "8f", 0.1714, 0.2274, 0.6838], ["O", "8f", 0.2078, 0.0135, 0.6215]], "relaxed_in": "r²SCAN", "starting_structure": "a calculated one from the Alexandria database"}, "ground_state": {"method": "r²SCAN", "program": "dft", "energy_above_hull_meV_per_atom": 10, "magnetic_order": "none"}, "notes_on_the_results": {"notes": ["Every transition is moved up by 1.33 eV, which makes the least direct gap 6.83 eV, as in HSE06. The band gap in HSE06 is 6.75 eV, and without phonons nothing is absorbed between the two.", "The transition across r²SCAN's least direct gap, at a point near k = (0.61, 0, −0.55), is forbidden or nearly so: its Kane energy 2|p|²/m is under 0.01 eV. The first transition at that point whose mean Kane energy is 1 eV or more lies 1.48 eV higher.", "Direct absorption that is under 1 per μm, but can still matter in a thick piece, begins at the least direct gap of 6.83 eV.", "Some polarisation reaches 1 per μm at 7.20 eV, and at 7.49 eV all of them do, a spread of 0.30 eV. The first polarisation lies at 42° from c and the last at 25° from a, 87° apart.", "Up to 14 eV, the mean ε₂, smoothed by 0.1 eV, has peaks of 4.0 at 9.2 eV and 2.3 at 12.3 eV.", "The remaining notes are on the crystal's structure and ground state.", "The crystal lies 10 meV per atom above another structure of this formula, one from the Materials Project in space group P2_1/m."]}, "run_times": {"this_property": ["HSE06 single point with band energies (20 atoms, 3×3×3 k-mesh, bands at 7 k-points): 19 s on 16 vCPUs (AMD EPYC).", "r²SCAN single point with independent-particle optics (20 atoms, 84 k-points, 143 bands, k·p interpolation between the k-points): 82 s on 4 vCPUs (AMD EPYC).", "r²SCAN single point with independent-particle optics (20 atoms, 84 k-points, 1 k-point for the optics, 58 empty bands): 37 s on 4 vCPUs (AMD EPYC).", "Together these used 13 vCPU-minutes."]}}